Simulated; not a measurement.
{"material": "amorphous Si₄₅B₃₀Ge₂₅ oxide", "family": "silicate glasses and oxynitrides", "design": {"base": "Si", "second": "Ge", "second_percent": 25, "third": "B", "third_percent": 30, "fourth": null, "fourth_percent": 0, "nitrogen": 0}, "nominal_atomic_percent": {"B": 10.53, "Ge": 8.77, "O": 64.91, "Si": 15.79}, "method": "One cell of this glass, which learned potentials quenched from the melt and DFT then relaxed. One cell's values scatter about the glass's. Springs kept the hot anions from pairing. So fast a quench leaves more disorder than a real glass has, and the composition may really crystallise or unmix. VASP then calculated the cells in r²SCAN+rVV10 at one k-point, without spin. A cell counts as relaxed if no force is over 0.15 eV/Å. A learned potential proposes how the ions follow a strain or a field, and directions in which it slides are pinned. That can leave one cell's modulus a fifth too high. The moduli are Voigt's averages, an upper bound. Neighbours are counted within 1.32 times the cation's usual distance to its three nearest anions, and their means are over the cations. The mean bond length averages each kind of bond's median. The formation energy is from the elements' crystals and molecules, whose runs had their own cutoff and k-meshes, with no correction. The electrons' responses are plain r²SCAN's. The spectrum is of independent electrons on a finer mesh, with the empty bands raised by HSE06's shift. Tauc's line is fitted where α is 30,000 to 100,000 per cm, and no gap is given where it ends well below the cells' lowest transitions. The index is at 633 nm, from ε∞ in a finite field, with that spectrum's dispersion.", "check_against_measurements": {"summary": "Against measurements on dense films and bulk glasses of oxides and oxynitrides, this method's mean error, and its root-mean-square error in a change, were: density 1% low and 5% (45 cases); Young's modulus 18% low and 21% (29 cases); index 1% high and 3% (34 cases); dielectric constant κ 3% low and 37% (76 cases); Tauc gap 13% low and 23% (31 cases, and 1 with no value). Over amorphous materials of all sorts, they were 1% high and 2% for 50 bond lengths, and 1% high and 13% for 53 coordination numbers. No formation energy or thermal conductivity was compared.", "properties": {"density": {"bar": "met", "least_change_taken_as_resolved": "12%"}, "Young's modulus": {"bar": "missed, with an error in a change of 21% (23% among films), against a bar of 11% and 64% for predicting no change", "least_change_taken_as_resolved": "26%"}, "refractive index": {"bar": "missed, with an error in a change of 4.1% among films, against a bar of 3.5% and 19% for predicting no change", "least_change_taken_as_resolved": "7%"}, "dielectric constant κ": {"bar": "missed, with an error in a change of 37% (45% among films), against a bar of 15% and 90% for predicting no change", "least_change_taken_as_resolved": "57%"}, "Tauc gap": {"bar": "missed, with an error in a change of 23%, against a bar of 9% and 39% for predicting no change", "least_change_taken_as_resolved": "26%"}, "mean bond length": {"bar": "missed, with an error in a change of 2.7% among films, against a bar of 2% and 22% for predicting no change", "least_change_taken_as_resolved": "4%"}, "mean coordination number": {"bar": "missed, with an error in a change of 13% (15% among films), against a bar of 10% and 69% for predicting no change", "least_change_taken_as_resolved": "17%"}}}, "atoms_in_the_cell": {"B": 10, "Ge": 9, "O": 65, "Si": 16}, "density_g_per_cm3": 2.568, "youngs_modulus_gpa": 48.7, "mean_coordination": 3.714, "mean_bond_length_angstrom": 1.6, "formation_energy_ev_per_atom": -2.517, "static_dielectric_constant": 4.069, "refractive_index": 1.507, "tauc_gap_ev": 6.314, "bulk_modulus_gpa": 28.373, "shear_modulus_gpa": 20.059, "electronic_dielectric_constant": 2.244, "hse06_gap_between_levels_at_gamma_ev": 6.32, "failures": [], "structure_from_the_learned_potential": {"cubic_cell_side_angstrom": 11.33, "positions_angstrom": {"B": [[5.406, 1.088, 2.656], [0.243, 10.286, 4.636], [1.801, 5.82, 10.616], [11.162, 5.896, 3.078], [5.945, 5.352, 6.295], [3.657, 2.954, 3.414], [3.445, 10.195, 1.051], [0.298, 2.565, 0.94], [5.285, 7.215, 7.607], [9.894, 5.501, 7.382]], "Ge": [[9.784, 4.545, 0.981], [7.872, 1.471, 10.659], [2.697, 0.149, 7.754], [5.298, 10.869, 4.902], [5.643, 6.79, 0.304], [11.312, 9.892, 8.311], [10.966, 6.93, 9.329], [5.508, 3.774, 10.775], [2.709, 9.699, 3.775]], "O": [[5.965, 4.028, 6.583], [10.981, 1.841, 1.902], [1.159, 3.754, 6.128], [8.812, 5.406, 11.179], [2.398, 1.442, 6.623], [0.072, 4.817, 3.906], [6.953, 9.939, 1.216], [7.075, 3.019, 10.781], [2.187, 10.423, 0.574], [0.105, 9.042, 5.225], [10.832, 5.462, 8.373], [9.745, 10.541, 7.908], [6.575, 7.655, 7.625], [5.867, 0.001, 3.332], [2.442, 8.092, 4.393], [2.494, 0.356, 9.496], [1.352, 10.427, 7.316], [9.025, 1.433, 3.639], [8.869, 1.407, 9.209], [5.468, 2.031, 8.236], [5.487, 5.087, 0.597], [4.36, 7.835, 8.371], [10.125, 4.9, 6.185], [6.693, 0.188, 10.491], [1.634, 2.396, 0.739], [10.953, 3.504, 0.179], [6.1, 9.347, 5.225], [0.537, 6.342, 10.729], [4.227, 7.604, 11.073], [5.755, 1.101, 1.344], [5.707, 0.895, 5.9], [9.504, 7.643, 9.947], [8.872, 3.501, 2.051], [0.168, 7.169, 3.425], [3.664, 9.761, 2.324], [8.285, 10.678, 4.97], [10.803, 0.012, 4.987], [2.516, 9.011, 9.728], [0.301, 10.345, 9.99], [8.567, 7.844, 1.031], [1.173, 10.508, 3.649], [10.577, 5.782, 1.876], [4.932, 6.128, 6.84], [6.997, 5.952, 5.669], [2.28, 4.925, 0.199], [3.495, 3.642, 7.323], [0.913, 6.439, 5.806], [8.696, 1.157, 0.858], [7.894, 8.671, 3.355], [4.06, 2.909, 11.248], [6.932, 7.068, 10.473], [3.181, 3.696, 2.368], [0.122, 8.155, 8.179], [7.16, 11.301, 7.831], [8.768, 6.233, 7.607], [4.402, 10.973, 7.743], [6.068, 7.526, 1.823], [4.515, 10.424, 0.231], [3.587, 10.601, 4.98], [4.634, 2.013, 3.265], [5.246, 4.425, 9.168], [2.579, 6.307, 9.588], [8.434, 8.193, 5.84], [3.196, 3.163, 4.682], [9.045, 1.293, 6.459]], "Si": [[9.361, 1.946, 2.134], [2.578, 2.983, 6.168], [0.908, 7.684, 4.769], [5.991, 11.021, 0.529], [7.682, 9.214, 4.84], [5.705, 0.607, 7.5], [8.477, 6.989, 10.991], [5.02, 3.542, 7.825], [7.359, 8.52, 1.863], [3.43, 7.69, 9.659], [8.717, 0.479, 7.86], [0.28, 4.949, 5.522], [9.302, 0.582, 5.003], [1.897, 10.401, 10.31], [2.819, 3.506, 0.783], [7.724, 7.019, 6.668]]}}, "structure_relaxed_by_dft": {"cubic_cell_side_angstrom": 11.332, "positions_angstrom": {"B": [[5.406, 1.071, 2.67], [0.243, 10.309, 4.662], [1.809, 5.82, 10.623], [11.149, 5.903, 3.086], [5.952, 5.352, 6.29], [3.663, 2.947, 3.421], [3.432, 10.201, 1.049], [0.304, 2.561, 0.927], [5.282, 7.221, 7.597], [9.903, 5.503, 7.393]], "Ge": [[9.797, 4.547, 0.971], [7.874, 1.47, 10.661], [2.697, 0.148, 7.749], [5.307, 10.868, 4.916], [5.643, 6.797, 0.298], [11.316, 9.884, 8.294], [10.973, 6.935, 9.336], [5.518, 3.775, 10.772], [2.703, 9.706, 3.782]], "O": [[5.975, 4.024, 6.585], [10.983, 1.848, 1.898], [1.168, 3.755, 6.13], [8.828, 5.412, 11.167], [2.41, 1.44, 6.613], [0.073, 4.821, 3.909], [6.958, 9.941, 1.197], [7.091, 3.028, 10.78], [2.173, 10.428, 0.567], [0.108, 9.058, 5.249], [10.841, 5.462, 8.388], [9.75, 10.539, 7.884], [6.578, 7.652, 7.625], [5.887, 11.318, 3.346], [2.421, 8.088, 4.372], [2.476, 0.365, 9.491], [1.358, 10.422, 7.299], [9.029, 1.435, 3.64], [8.874, 1.392, 9.214], [5.48, 2.029, 8.254], [5.492, 5.09, 0.594], [4.354, 7.841, 8.359], [10.134, 4.901, 6.193], [6.678, 0.2, 10.485], [1.642, 2.39, 0.722], [10.958, 3.502, 0.163], [6.109, 9.345, 5.252], [0.54, 6.342, 10.734], [4.23, 7.612, 11.061], [5.749, 1.095, 1.353], [5.701, 0.898, 5.917], [9.517, 7.66, 9.956], [8.878, 3.508, 2.043], [0.109, 7.183, 3.458], [3.652, 9.771, 2.327], [8.281, 10.687, 4.973], [10.796, 0.025, 5.014], [2.514, 9.02, 9.721], [0.29, 10.332, 9.979], [8.559, 7.834, 1.038], [1.178, 10.541, 3.679], [10.601, 5.781, 1.864], [4.932, 6.128, 6.828], [7.01, 5.958, 5.671], [2.291, 4.924, 0.201], [3.505, 3.631, 7.333], [0.911, 6.441, 5.813], [8.69, 1.156, 0.863], [7.879, 8.682, 3.358], [4.066, 2.907, 11.227], [6.937, 7.071, 10.469], [3.197, 3.672, 2.357], [0.125, 8.144, 8.166], [7.162, 11.288, 7.835], [8.777, 6.242, 7.615], [4.403, 10.97, 7.757], [6.056, 7.538, 1.822], [4.509, 10.426, 0.233], [3.595, 10.583, 4.997], [4.609, 1.966, 3.293], [5.267, 4.436, 9.163], [2.581, 6.314, 9.589], [8.448, 8.193, 5.839], [3.211, 3.188, 4.687], [9.028, 1.304, 6.466]], "Si": [[9.361, 1.949, 2.136], [2.59, 2.986, 6.166], [0.891, 7.693, 4.782], [5.984, 11.025, 0.522], [7.687, 9.218, 4.848], [5.708, 0.601, 7.518], [8.482, 6.995, 10.989], [5.032, 3.538, 7.829], [7.354, 8.528, 1.864], [3.429, 7.7, 9.648], [8.717, 0.472, 7.859], [0.286, 4.947, 5.526], [9.294, 0.593, 5.011], [1.885, 10.406, 10.304], [2.827, 3.499, 0.774], [7.735, 7.024, 6.674]]}}, "run_times": ["melt and quench on the learned potential PET-MAD-S 1.6 (with VASP's single points, to correct its pressure), 6 runs (97 to 102 atoms): 5,561 to 10,112 s each on 4 vCPUs (AMD EPYC, Intel Xeon).", "r²SCAN+rVV10 relaxation in VASP, 6 runs (97 to 102 atoms): 542 to 1,590 s each on 16 vCPUs (AMD EPYC).", "r²SCAN response to a field in VASP, 4 runs (97 to 102 atoms): 1,393 to 2,199 s each on 16 vCPUs (AMD EPYC, Intel Xeon).", "r²SCAN response to a field in VASP (again, by damped steps, as the Born charges had missed their sum rule), 3 runs (97 to 100 atoms): 1,505 to 3,624 s each on 16 vCPUs (AMD EPYC, Intel Xeon).", "r²SCAN+rVV10 force constants in VASP, 4 runs (97 to 102 atoms): 1,183 to 2,213 s each on 16 vCPUs (AMD EPYC).", "r²SCAN+rVV10 elastic constants in VASP, 6 runs (97 to 102 atoms): 1,456 to 2,553 s each on 16 vCPUs (AMD EPYC, Intel Xeon).", "HSE06 levels in VASP, 4 runs (97 to 102 atoms): 198 to 438 s each on 16 vCPUs (AMD EPYC).", "r²SCAN optical spectrum in VASP, 4 runs (97 to 102 atoms): 555 to 1,116 s each on 16 vCPUs (AMD EPYC, Intel Xeon)."]}